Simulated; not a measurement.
{"formula": "Gd5Si3C", "space_group": "P6_3/mcm", "property": "altermagnetism and spin splitting", "method": {"name": "r²SCAN", "program": "dft", "known_error": "Its classing of a given order agreed with a second analysis for all 137 antiferromagnets in our tests, so it is as sure as the calculated order and structure."}, "notes": ["These values belong to the calculated collinear order, which may well not be the real one, and another order would have others.", "The remaining notes are on the crystal's structure and ground state.", "r²SCAN can choose the wrong magnetic order in a metal."], "caution": "The crystal's structure or ground state is in some doubt; see the notes after the results.", "values": {"is_altermagnet": false, "largest_spin_moment_within_a_sphere_μB": 7.19, "best_other_order_less_best_altermagnet_meV_per_magnetic_atom": -22}, "structure": {"cell": {"a": 8.574, "c": 6.478}, "sites": [["Gd", "4d", "1/3", "2/3", 0], ["Gd", "6g", 0.2222, 0, 0.25], ["Si", "6g", 0.5887, 0, 0.25], ["C", "2b", 0, 0, 0]], "relaxed_in": "r²SCAN", "starting_structure": "a calculated one from the Open Quantum Materials Database"}, "ground_state": {"method": "r²SCAN", "program": "dft", "energy_above_hull_meV_per_atom": 80, "magnetic_order": "antiferromagnetic", "kind_of_order_is_decided_in_this_method": false}, "notes_on_the_results": {"notes": ["In the calculated order, spins are parallel out to 3.76 Å, and opposed in 1/3 of the Gd1–Gd2 pairs at 3.80 Å and in 2/3 of the Gd1–Gd1 pairs at 4.95 Å. An element's sites are numbered as they come in the structure. The real crystal's pattern can be another.", "It isn't an altermagnet, since a translation takes one spin's atoms to the other's, which makes the two spins' bands the same at every k-point. Of the orders that were searched, the best altermagnet lies 22 meV per Gd higher. That compares the best order of each sort on the structure and k-points of the search's rougher runs, and so leaves out what each gains by relaxing.", "The remaining notes are on the crystal's structure and ground state.", "The magnetic order is undecided, since the lowest states are too close to rank with confidence.", "In its magnetic order, a distortion strains the crystal by up to 0.3% and shifts atoms by up to 0.04 Å, which is averaged out in the structure that is given."]}}